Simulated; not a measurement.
{"formula": "LaTeCl", "space_group": "P4/nmm", "property": "Seebeck coefficient against doping and temperature", "of": {"carriers": "holes"}, "method": {"name": "Boltzmann equation at a constant relaxation time, on r²SCAN's bands with spin–orbit coupling and without rVV10", "program": "The DFT code and BoltzTraP2 26.3.1", "known_error": "In our tests on 18 doped crystals with gaps under 1 eV in r²SCAN, it missed 76 measured coefficients by 24 μV/K in the median, and nine in ten by under 100. Our checks add no k-points between the lines that a note describes, so a value can occasionally be off by several times what they show, above all where many bands cross near an edge, as in a supercell."}, "notes": ["Each mass is that of one parabolic band with as many holes and the same conductivity or Seebeck coefficient. Those are of the holes alone, and count the undoped crystal's own among them.", "The values without an axis are for grains of all orientations side by side.", "While one sign of carrier conducts, the coefficient depends on how the relaxation time changes with energy, and not on its length. The second set of values has scattering in proportion to the density of states, which in doped crystals missed measurements by more, nearly always falling short, and sometimes had the wrong sign.", "The highest power factor is sought among the dopings of 10¹⁷ to 10²¹ per cm³ that give the coefficient the carriers' own sign, and leave the Fermi level within 0.5 eV of the gap.", "Doping only moves the Fermi level in the static crystal's bands, which is crude at 10²¹ per cm³. Phonon drag and polarons are left out, and whether the crystal can be so doped or so heated isn't calculated.", "The remaining notes are on the crystal's structure and ground state.", "With spin–orbit coupling a gap in r²SCAN+rVV10 is usually too narrow, so it needn't be nearer the real one than the gap without."], "caution": "Some of these results are doubtful; see the notes after them.", "values": {"net_doping_per_cm3": [1e+18, 1e+19, 1e+20, 1e+21], "seebeck_coefficient_microvolt_per_K": {"300 K": [480, 288, 129, 33], "600 K": [583, 393, 207, 66], "900 K": [143, 433, 258, 98]}, "seebeck_coefficient_with_scattering_by_density_of_states_microvolt_per_K": {"300 K": [398, 211, 78, 6], "600 K": [495, 316, 141, 18], "900 K": [-200, 325, 188, 40]}, "seebeck_coefficient_by_axis_microvolt_per_K": {"a": {"300 K": [496, 304, 137, 36], "600 K": [594, 404, 216, 74], "900 K": [116, 443, 269, 110]}, "c": {"300 K": [452, 261, 110, 21], "600 K": [558, 365, 182, 34], "900 K": [237, 405, 225, 48]}}, "conductivity_over_relaxation_time_1e18_per_ohm_m_s": {"300 K": [0.038, 0.38, 3.6, 28], "600 K": [0.035, 0.35, 3.4, 26], "900 K": [0.078, 0.32, 3.1, 24]}, "conductivity_over_relaxation_time_by_axis_1e18_per_ohm_m_s": {"a": {"300 K": [0.036, 0.36, 3.8, 33], "600 K": [0.037, 0.37, 3.7, 31], "900 K": [0.091, 0.36, 3.5, 30]}, "c": {"300 K": [0.043, 0.41, 3.2, 17], "600 K": [0.032, 0.31, 2.8, 15], "900 K": [0.053, 0.25, 2.3, 13]}}, "undoped_seebeck_coefficient_microvolt_per_K": {"300 K": -306, "600 K": -168, "900 K": -127}, "undoped_seebeck_coefficient_with_scattering_by_density_of_states_microvolt_per_K": {"300 K": -744, "600 K": -464, "900 K": -349}, "undoped_seebeck_coefficient_by_axis_microvolt_per_K": {"a": {"300 K": -480, "600 K": -226, "900 K": -156}, "c": {"300 K": 226, "600 K": 42, "900 K": -15}}, "undoped_conductivity_over_relaxation_time_1e18_per_ohm_m_s": {"300 K": 1.8e-06, "600 K": 0.0045, "900 K": 0.08}, "undoped_conductivity_over_relaxation_time_by_axis_1e18_per_ohm_m_s": {"a": {"300 K": 2e-06, "600 K": 0.0053, "900 K": 0.096}, "c": {"300 K": 1.3e-06, "600 K": 0.0029, "900 K": 0.048}}, "undoped_carriers_of_each_sign_per_cm3": {"300 K": 18000000000000.0, "600 K": 4.7e+16, "900 K": 8.9e+17}, "fermi_level_below_the_valence_band_top_eV": {"300 K": [-0.07, -0.01, 0.08, 0.3], "600 K": [-0.21, -0.09, 0.05, 0.29], "900 K": [-0.35, -0.2, -0.01, 0.27]}, "conductivity_mass_in_electron_masses": {"300 K": [0.74, 0.75, 0.78, 1.0], "600 K": [0.81, 0.81, 0.83, 1.1], "900 K": [0.9, 0.9, 0.92, 1.2]}, "seebeck_mass_in_electron_masses": {"300 K": [0.9, 0.93, 1.1, 1.1], "600 K": [1.1, 1.1, 1.1, 1.1], "900 K": [1.1, 1.1, 1.1, 1.2]}, "highest_power_factor_over_relaxation_time_1e10_W_per_m_K2_s": {"300 K": 6.0, "600 K": 16, "900 K": 27}, "doping_at_that_power_factor_per_cm3": {"300 K": 1e+20, "600 K": 3e+20, "900 K": 4e+20}, "seebeck_coefficient_at_that_power_factor_microvolt_per_K": {"300 K": 116, "600 K": 140, "900 K": 152}, "gap_of_these_bands_eV": 0.69}, "structure": {"origin_choice": 2, "cell": {"a": 4.535, "c": 8.274}, "sites": [["La", "2c", 0.25, 0.25, 0.241], ["Te", "2c", 0.25, 0.25, 0.6389], ["Cl", "2a", 0.75, 0.25, 0]], "relaxed_in": "r²SCAN+rVV10", "starting_structure": "a calculated one from the Materials Project"}, "ground_state": {"method": "r²SCAN+rVV10", "program": "dft", "energy_above_hull_meV_per_atom": 0, "magnetic_order": "none"}, "notes_on_the_results": {"notes": ["The undoped crystal's own electrons and holes change the coefficient by 10 μV/K or more up to 10¹⁹ per cm³ at 900 K, and the second set's often at heavier doping and lower temperature too. Those values hang on the gap, and on giving electrons and holes the same relaxation time. r²SCAN usually makes a gap too narrow. HSE06 gives these bands a gap of 0.89 eV.", "The bands have a gap of 0.69 eV, against a gap of 0.93 eV without spin–orbit coupling. r²SCAN puts empty f bands too low and filled ones too high, so these results would be unreliable if the narrow f bands of La lay near a band edge, which this calculation doesn't tell.", "Within 0.3 eV of their top, the valence bands have maxima at Γ (one valley) and at Γ (one valley, 0.05 eV lower).", "The sums count the calculated bands' states within 1.2 eV of the band edges, with BoltzTraP2's limit on the Fermi function's argument (fd._FD_XMAX) set to 60. For the second set, our script finds the mean squared velocity at each energy in bins of 0.005 meV, on up to eight randomly shifted k-meshes.", "BoltzTraP2 interpolated the bands from 166 k-points that symmetry leaves distinct, and misses further points near the edges by about 1 meV. The crystal's lattice planes lie up to 8.3 Å apart, so each k-point near a band edge was put on a line of 12 across the zone, at right angles to those planes. As a check, the sums were repeated with lines of half as many, and with a Fourier series that is smoother from one line to the next, each time with other random shifts. That changes the given tables of Seebeck coefficients and conductivities by 2% or less, with a coefficient's size taken as at least 86 μV/K and at most 500.", "The undoped values hang on the gap, and the coefficient above all on the assumption that electrons and holes have the same relaxation time. At 300 and 600 K they hold only for a perfect crystal, since a real one's defects can outnumber so few carriers.", "The remaining notes are on the crystal's structure and ground state.", "At its size, the gap in r²SCAN+rVV10 is typically 20 to 40% too narrow, by our tests, and can be under half the real one."]}, "run_times": {"this_property": ["r²SCAN single point, 2 runs (6 atoms): 5 s (75 k-points) and 8 s (216 k-points) on 4 vCPUs (AMD EPYC).", "r²SCAN single point with band energies, 2 runs (6 atoms, 128 k-points): 8 s (bands at 3 k-points) and 12 s (bands at 91 k-points) on 4 vCPUs (AMD EPYC).", "r²SCAN+SOC single point with band energies, 3 runs (6 atoms, 100 k-points): from 8 s (bands at 32 k-points) to 9 s (bands at 23 k-points) on 16 vCPUs (AMD EPYC), summing to 26 s.", "r²SCAN+SOC single point with band energies (6 atoms, 100 k-points, bands at 102 k-points): 79 s on 4 vCPUs (Intel Xeon).", "BoltzTraP2, band interpolation and Boltzmann transport, 3 runs (6 atoms, 5 bands): from 7 s to 9 s (both of those: 166 irreducible k-points) on 4 vCPUs (AMD EPYC), summing to 24 s.", "BoltzTraP2, band interpolation and search for valleys (6 atoms, 5 bands, 70 irreducible k-points): 2 s on 4 vCPUs (AMD EPYC).", "Together these used 16 vCPU-minutes."]}}